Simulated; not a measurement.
{"formula": "RbGeBr3", "space_group": "Pna2_1", "property": "piezoelectric response", "method": {"name": "r²SCAN+rVV10, from the Berry phases and stresses of strained cells, the Born charges and the vibrations at Γ, at 0 K, with the response to a field in r²SCAN", "program": "dft", "known_error": "In our tests of r²SCAN on three crystals like wurtzite, d₃₃ was 2 to 20% from the measured one, and a soft crystal's coefficients, or those whose electrons' and atoms' parts largely cancel, can be much further off."}, "notes": ["The coefficients are the independent ones of one domain, in Voigt's notation, with x along a and y in the plane of a and b. e is for a held strain, and d for a free crystal. Both change sign in the inverted crystal.", "The remaining notes are on the crystal's structure and ground state.", "The gap of a halide in r²SCAN+rVV10 is typically 25 to 35% too narrow, by our tests."], "values": {"largest_longitudinal_e_C_per_m2": 0.36, "largest_longitudinal_d_pC_per_N": 12.9, "largest_shear_d_pC_per_N": 20.9, "size_of_hydrostatic_d_pC_per_N": 11.7, "largest_longitudinal_g_mV_m_per_N": 152, "largest_thickness_coupling_k2_percent": 4.8, "largest_shear_thickness_coupling_k2_percent": 3.8, "largest_clamped_film_e31f_C_per_m2": 0.08, "largest_harvesting_figure_GPa": 0.07, "e_C_per_m2": {"e15": -0.15, "e24": -0.09, "e31": -0.09, "e32": -0.08, "e33": -0.36}, "d_pC_per_N": {"d15": -20.9, "d24": -16.0, "d31": -2.5, "d32": 2.9, "d33": -12.0}, "elastic_constants_GPa": {"C11": 19.1, "C12": 12.9, "C13": 6.3, "C22": 18.1, "C23": 8.6, "C33": 30.3, "C44": 5.9, "C55": 7.1, "C66": 9.5}}, "structure": {"cell": {"a": 8.187, "b": 7.407, "c": 11.17}, "sites": [["Rb", "4a", 0.0911, 0.0395, 0], ["Ge", "4a", 0.0338, 0.5184, 0.2303], ["Br", "4a", 0.0065, 0.5799, 0.0082], ["Br", "4a", 0.1816, 0.8089, 0.2832], ["Br", "4a", 0.2051, 0.8307, 0.7104]], "relaxed_in": "r²SCAN+rVV10", "starting_structure": "a measured one from the Crystallography Open Database"}, "ground_state": {"method": "r²SCAN+rVV10", "program": "dft", "energy_above_hull_meV_per_atom": 0, "magnetic_order": "none"}, "notes_on_the_results": {"notes": ["The longitudinal e is largest in size along c, at −0.36 C/m². Of that, +0.31 comes from the electrons with the atoms held, and −0.67 from the atoms' shifts, to which the vibration at 175 cm⁻¹ (54% Ge and 46% Br, by kinetic energy) gives −0.37.", "A plate's most nearly longitudinal thickness vibration has a coupling k² of up to 4.8%, with the plate's normal along c. Along it, the static permittivity with the cell held is 9.3, and the stiffness against stretching is 30 GPa. A shear thickness vibration's k² is up to 3.8%, with the normal along a. Its motion is along (x, y, z) = (0.00, 0.00, 1.00), with an e of 0.15 C/m² in size and a stiffness at zero field of 7.1 GPa. The static permittivity along that normal is 8.9.", "In a film that its substrate holds in the plane, the transverse coefficient e₃₁,f, which is the charge on its faces for a stretch in the plane, is up to 0.08 C/m² in size, with the film's normal along (x, y, z) = (0.88, 0.00, 0.47). With that normal, e₃₁,f is +0.08 C/m² for a stretch along (x, y, z) = (−0.47, 0.00, 0.88), against +0.03 for one across that. Of the +0.08, +0.11 comes from the electrons with the atoms held, and −0.03 from the atoms' shifts. The harvesting figure e₃₁,f²/ε is up to 0.07 GPa, with the normal along (x, y, z) = (0.88, 0.00, 0.47), where the film's relative permittivity is 9.3.", "In size, the largest longitudinal d is 12.9 pC/N, along (x, y, z) = (0.56, 0.00, 0.83). The largest voltage coefficient g of a plate with electrodes on its faces, which is d over the free crystal's permittivity, both along its normal, is 152 mV m/N, along (x, y, z) = (0.59, 0.00, 0.80). The largest shear coefficient of any cut is 20.9 pC/N in size, with the field along a, and the shear in a plane that contains the field. The hydrostatic coefficient, which is the polarisation that an equal pressure on all sides gives, is 11.7 pC/N in size. The least principal strain coefficient for a field along the polar axis is too unsure to count as a result, since a small error in the forces would change it by more than a quarter. The smaller entries of d are as uncertain, though the largest is firm.", "Those oversensitive figures came out as follows: the least principal strain coefficient −2.9 pC/N."]}, "run_times": {"this_property": ["r²SCAN+rVV10 finite-difference Γ-point phonons with their ground state (20 atoms, 24 k-points): 2.4 min on 16 vCPUs (AMD EPYC).", "r²SCAN DFPT permittivity and Born charges with their ground state (20 atoms, 24 k-points, 100-point k-mesh for the density and further k-points of its own for the field's response): 99 s on 16 vCPUs (AMD EPYC).", "r²SCAN+rVV10 single point with Berry-phase polarisation (20 atoms, 36 k-points): 36 s on 4 vCPUs (Intel Xeon).", "r²SCAN+rVV10 single point with Berry-phase polarisation, 6 runs (20 atoms, 36 k-points): 8 to 17 s each on 16 vCPUs, summing to 67 s.", "Together these used 86 vCPU-minutes."]}}